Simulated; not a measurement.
{"fragment": "Al(CH3)2", "formula": "AlC2H6", "covered_by": "Al*, 24 in the cell, or 17.5 a nm²", "face": "γ-TiAl(110)", "about": "Part of a network of reactions for the thermal atomic layer deposition of TiAl on itself. The slab was cut from the crystal at rev-vdW-DF2's lattice (a = 2.808, c = 4.064 Å), and is 8.4 Å thick, with its lowest 57% of atoms held and Al outermost. Its indices are those of the usual four-atom cell, whose a is √2 times that one. In rev-vdW-DF2 it had the lowest surface energy, by only 1 to 3%, of 8 endings of 5 low-index faces that aren't polar, each in its smallest cell, at chemical potentials midway between those of the film's equilibria with its two neighbouring solids. In rev-vdW-DF2's tests of this slab with Cl, CO and an adatom, a finer k-mesh than the energies' moved an energy of adsorption by up to 0.02 eV (1.3%), a wider cell (where the site was the same) by 0.02 eV (1.4%), and more held layers by 0.09 eV (6.0%), where the percentages are of those energies' mean size. The film is taken to be this form of the crystal, though it may grow in another, or be amorphous. The clean slab has no moment in rev-vdW-DF2, but r²SCAN+rVV10 has a magnetic state that is 5 meV an atom lower, which isn't used.", "method": "Plane-wave PAW DFT in our DFT code. rev-vdW-DF2 made the structures and vibrations, from starts that learned potentials proposed, and r²SCAN+rVV10, optB88-vdW and RPBE are single points on those structures. optB88-vdW is close kin to rev-vdW-DF2, so their agreement shows little. RPBE has no dispersion, so it binds large fragments too weakly, to the slab and to each other. A star marks what is adsorbed. Energies are electronic, with no zero-point energy unless they say so. PET-MAD ran with D3 dispersion. The slab is Al48Ti36, with its lowest 48 atoms held, in a cell of 1.37 nm² by 27.5 Å, with a dipole correction. Its k-mesh is 2×2 shifted for structures and 3×3 for energies, which are extrapolated from a Gaussian smearing of 0.2 eV. Each energy had a search for lower electronic states. rev-vdW-DF2's also tested for a magnet, and the other methods have spin only where it found one. In a bond or a structure the slab's atoms are marked (s) and the layer's (l), and z is from the slab's highest atom under the layer alone. Atoms count as bonded within 1.22 times the sum of their covalent radii plus 0.1 Å, and hollows of different stacking aren't told apart. Wavenumbers are with the slab held still, so by the reduced mass the stretch of a bond to one of its atoms is too low, by up to about half where that atom is much the lighter. The layer is held still too, so the stretch of a heavy atom's bond to one of its light atoms can be several times too low. The layer serves as the surface. Its atoms stay near their places in the lowest arrangement found in which all touch the slab, and none of the slab's moves by over about 1.8 Å. Each energy is taken against that layer alone. Whatever the equation names is added to the whole layer. Whether such a layer would form, or last at a process's temperature, isn't tested here.", "the_layer_alone_in_rev-vdW-DF2": {"copies_by_their_bonds": {"Al to 4 Al and 1 Ti": 12, "Al to 1 Al": 12}, "contacts_of_bonding_length_between_copies": {"Al–Al": 72}}, "known_errors": ["Against 9 binding energies of H, O and small molecules on Ru, Rh and Ir, derived from measurements, the mean absolute error was 0.33 eV (29% of the mean size) in rev-vdW-DF2, 0.49 (43%) in r²SCAN+rVV10, 0.33 (29%) in optB88-vdW and 0.29 (25%) in RPBE. In rev-vdW-DF2, all of them were too strong. RPBE's error is mostly that of NH₃ and two alkanes, which it binds too weakly or not at all. In rev-vdW-DF2, 7 differences between them of over 0.2 eV (0.61 on average) were 25% off, and 100% had the right sign. So rev-vdW-DF2 missed our pass mark (0.2 eV and 25%, with differences under 50% off and 85% right in sign). Trends between faces are barely tested. No measured case had a halogen, a precursor or a large ligand, or was on Mo or a compound.", "In all 26 whole reactions that were checked against tabulated enthalpies (of metal halides, carbonyls and RuO₄), all four methods put the way from the gaseous precursor to the film too far uphill, by a mean 1.6 to 1.9 eV a molecule (47% to 57% of the mean size). Their spread doesn't show this error, and how it's shared among the steps is unknown.", "That check is of clean faces. Among spectators only two values were checked, water's binding among O on Ru and CO's barrier to burning among O on Rh (with 0.44 of a layer, against the measured 0.5), and the mean absolute error was 0.18 eV (20% of the mean size) in rev-vdW-DF2, 0.33 (37%) in r²SCAN+rVV10, 0.18 (21%) in optB88-vdW and 0.27 (30%) in RPBE. These are too few for a pass.", "A lower arrangement may exist. A fragment that is no step's reactant has seldom had such a start.", "Of 161 random states and tops on covered faces, a search twice as long from another seed found one lower by over 0.1 eV for 29 (18%), by 1.12 eV at most, and only a higher one for 25. It found one for 1 of the 2 that had none.", "In 14 random cases with no spin in the narrower cells, VASP's r²SCAN+rVV10 gave the saddles' heights over their two ends within 0.008 eV of this program's on average (1.0% of their mean size), and 0.04 eV at worst."], "search": "The learned potential PET-MAD relaxed 112 starts, and then 64 changes to the lowest. Another learned potential relaxed the lowest again, with more starts. DFT relaxed 4 of the proposed structures.", "reaction": "Al(solid) + 2 CH4(g) → Al(CH3)2* + H2(g)", "its_energy_eV": {"covered": {"rev-vdW-DF2": 0.79, "r²SCAN+rVV10": 0.92, "optB88-vdW": 0.58, "RPBE": 1.25, "range": "0.67 eV, 76% of their mean size (0.34 eV without RPBE)", "signs": "agree"}, "clean": {"rev-vdW-DF2": 0.55, "r²SCAN+rVV10": 0.59, "optB88-vdW": 0.42, "RPBE": 1.12}}, "rise_from_the_clean_face_eV": {"rev-vdW-DF2": 0.23, "r²SCAN+rVV10": 0.34, "optB88-vdW": 0.16, "RPBE": 0.13, "range": "0.21 eV, 98% of their mean size (0.18 eV without RPBE)", "signs": "agree"}, "in_rev-vdW-DF2": {"bonded": "Al to 2 Al", "bonded_on_the_clean_face": "Al to 4 Al and 1 Ti", "bonds_to_the_slab_Å": {"Al1–Al(l)": [2.73, 2.73]}, "own_bonds_Å": {"Al1–C2": 1.97, "C2–H3": 1.1, "C2–H4": 1.1, "C2–H5": 1.1, "Al1–C6": 1.97, "C6–H7": 1.1, "C6–H8": 1.1, "C6–H9": 1.1}, "bader_charge_e": 0.27, "bader_charges_e": {"Al1": 1.75, "C2": -0.72, "H3": -0.02, "H4": -0.0, "H5": -0.0, "C6": -0.72, "H7": -0.0, "H8": -0.0, "H9": -0.02}, "work_function_eV": {"the_layer_alone": 4.44, "with_it": 4.49}, "wavenumbers_cm-1": "53 57 67 75 91 107 122 130 206 545 578 578 615 660 706 1160 1166 1386 1389 1391 1401 2916 2919 2988 2989 2999 3000", "structure_Å": "Al1 0.00 0.00 5.17; C2 1.72 -0.02 6.15; H3 2.60 -0.02 5.49; H4 1.79 0.86 6.81; H5 1.78 -0.92 6.79; C6 -1.72 0.02 6.15; H7 -1.79 -0.86 6.80; H8 -1.77 0.91 6.80; H9 -2.60 0.03 5.49; Al(l) 0.01 1.52 2.91; Al(l) -0.01 -1.52 2.91"}, "doubts": ["Some of these results are doubtful; see the notes after them."], "notes_on_the_results": {"doubts": ["In rev-vdW-DF2 1 of 4 starts of Al(CH3)2* didn't stay as they were. The lowest of those became Al(CH3)* + CH3*, 0.06 eV below the given state, which may be short-lived.", "In rev-vdW-DF2 5 of 7 starts of Al(CH3)2* on the clean face didn't stay as they were. The lowest of those became Al(CH3)* + CH3*, 0.29 eV below the given state, which may be short-lived."]}, "run_times": ["a search for a fragment's layers with the learned potential PET-MAD (114 atoms): 3,559 s on 16 vCPUs (AMD EPYC).", "anneals by molecular dynamics, and relaxations with a learned potential, and not DFT (108 atoms): 106 s on one shared H100.", "relaxations with a learned potential, and not DFT, 2 runs (108 to 117 atoms): 1 to 23 s each on one shared H100.", "rev-vdW-DF2 relaxation of a slab in our DFT code, 5 runs (108 to 117 atoms): 40 to 224 s each on 16 vCPUs (AMD EPYC, Intel Xeon).", "rev-vdW-DF2 single point on a slab in our DFT code, with a search for lower electronic states, 5 runs (108 to 117 atoms): 56 to 735 s each on 16 vCPUs (AMD EPYC, Intel Xeon).", "a search for a fragment's poses with the learned potential PET-MAD (117 atoms): 658 s on 16 vCPUs (AMD EPYC).", "r²SCAN+rVV10 single point on a slab in our DFT code, with a search for lower electronic states, 2 runs (108 to 117 atoms): 217 to 698 s each on 16 vCPUs (AMD EPYC, Intel Xeon).", "optB88-vdW single point on a slab in our DFT code, with a search for lower electronic states, 2 runs (108 to 117 atoms): 52 to 57 s each on 16 vCPUs (AMD EPYC).", "RPBE single point on a slab in our DFT code, with a search for lower electronic states, 2 runs (108 to 117 atoms): 66 to 77 s each on 16 vCPUs (Intel Xeon).", "rev-vdW-DF2 force constants of an adsorbate by finite differences in our DFT code, 2 runs (117 atoms): 372 to 630 s each on 16 vCPUs (AMD EPYC)."]}